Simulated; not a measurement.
{"formula": "Lu2Zn17", "space_group": "R-3m", "property": "Seebeck coefficient against doping and temperature", "of": {"carriers": "electrons"}, "method": {"name": "Boltzmann equation at a constant relaxation time, on r²SCAN's bands with spin–orbit coupling", "program": "The DFT code and BoltzTraP2 26.3.1", "known_error": "In our tests on six undoped semimetals at 300 K, it had the wrong sign in four, and missed the measured coefficients by 9 to 177 μV/K. In later tests with the DFT code on ScAs and WSi₂, whose bands overlap by over 1 eV, it had the right signs, and missed their small coefficients by up to 7 μV/K. Our only test on a doped crystal whose bands overlap by over 0.1 eV in r²SCAN was Cu₃SbSe₄, which is really a semiconductor, and there it missed measured coefficients by up to 340 μV/K."}, "notes": ["Each mass is that of one parabolic band with as many electrons and the same conductivity or Seebeck coefficient. Those are of the electrons alone, and count the undoped crystal's own among them.", "The values without an axis are for grains of all orientations side by side.", "While one sign of carrier conducts, the coefficient depends on how the relaxation time changes with energy, and not on its length. The second set of values has scattering in proportion to the density of states, which in doped crystals missed measurements by more, nearly always falling short, and sometimes had the wrong sign. Among undoped semimetals it had the measured sign in CoSi, NbP, NbAs, TaAs and ScAs, but on r²SCAN's bands not in Fe₂VAl.", "Doping only moves the Fermi level in the static crystal's bands, which is crude at 10²¹ per cm³. Phonon drag and polarons are left out, and whether the crystal can be so doped or so heated isn't calculated."], "caution": "Some of these results are doubtful; see the notes after them.", "values": {"seebeck_coefficient_microvolt_per_K": null}, "structure": {"cell": {"a": 8.789, "c": 12.913}, "sites": [["Lu", "6c", 0, 0, 0.3346], ["Zn", "6c", 0, 0, 0.0998], ["Zn", "9d", 0.5, 0, 0.5], ["Zn", "18f", 0.2987, 0, 0], ["Zn", "18h", 0.1619, 0.8381, 0.4858]], "relaxed_in": "r²SCAN", "starting_structure": "a measured one from the Crystallography Open Database"}, "ground_state": {"method": "r²SCAN", "program": "dft", "energy_above_hull_meV_per_atom": 0, "magnetic_order": "none"}, "notes_on_the_results": {"notes": ["The interpolation misses further points by about 22 meV, which is more than our check allows. So the figures are only a guide, and aren't counted as this crystal's values.", "The undoped crystal's own electrons and holes change the coefficient by 10 μV/K or more up to 10²¹ per cm³ at 300 K, up to 10²¹ at 600 K and up to 10²¹ at 900 K, and the second set's often at heavier doping and lower temperature too. Those values, of which some even have their sign reversed, hang on the overlap, and on giving electrons and holes the same relaxation time. r²SCAN can close a real gap.", "The bands have an overlap of 1.01 eV, against an overlap of 0.77 eV without spin–orbit coupling. A narrow gap or an overlap can change much with the method, and these results with it.", "Within 0.3 eV of their bottom, the conduction bands have minima at a point near k = (0.52, 0, 0.27) (6 valleys) and at a point near k = (0, 0.8, 0.4) (6 valleys, 0.11 eV higher). Here k is in the reciprocal axes of the conventional cell. Valleys with a barrier of under 15 meV between them count as one.", "BoltzTraP2 interpolated the bands from 693 k-points that symmetry leaves distinct, and misses further points in and around the overlap by about 22 meV.", "If the real crystal has a gap, even HSE06 may leave it too narrow or closed, since the structure was relaxed without one, which can move the bonds that set it.", "The undoped values hang on the overlap, and the coefficient above all on the assumption that electrons and holes have the same relaxation time.", "The highest power factor is sought among the dopings of 10¹⁷ to 10²¹ per cm³ that give the coefficient the carriers' own sign, and leave the Fermi level within 0.5 eV of the overlap. At 300, 600 and 900 K it is still rising at one of those limits. At 300, 600 and 900 K its coefficient is under 100 μV/K in size, so the carriers' own conduction of heat would leave a poor thermoelectric."]}, "run_times": {"this_property": ["r²SCAN+SOC single point with band energies, 7 runs (19 atoms, 200 k-points): from 46 s (bands at 26 k-points) to 2.5 min (bands at 135 k-points) on 16 vCPUs (Intel Xeon), summing to 13 min.", "BoltzTraP2, band interpolation and Boltzmann transport (19 atoms, 14 bands, 693 irreducible k-points): 14 s on 4 vCPUs (AMD EPYC).", "BoltzTraP2, band interpolation and search for valleys (19 atoms, 14 bands, 693 irreducible k-points): 10 s on 4 vCPUs (AMD EPYC).", "Together these used 3.6 vCPU-hours."]}}